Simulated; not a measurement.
{"formula": "NiRuSn4", "space_group": "I4/mcm", "property": "Mössbauer parameters", "of": {"nucleus": "99Ru"}, "method": {"name": "r²SCAN", "program": "dft", "known_error": "In our tests its isomer shifts missed 11 measured ones by 0.06 mm/s on average, of a range of 1.9."}, "notes": ["The parameters are for atoms at rest. Velocities are for the γ ray of 89.4 keV. The coupling is eQVzz, for the excited level's tabulated quadrupole moment Q of +231 mb (Stone, IAEA, INDC(NDS)-0833, 2021).", "The isomer shift is against Ru metal, from the density at the nucleus by a straight line that is fitted to the measured shifts of 11 sites. Four of those are complex ions, which we calculated in salts of our own choice. We haven't compared this nucleus's calculated couplings with measured ones.", "Spin–orbit coupling is left out, which can move the gradients at and beside Sn. In our tests it moved some heavy elements' by next to nothing, and Bi's in Bi₂Se₃ by over half.", "The remaining notes are on the crystal's structure and ground state.", "r²SCAN puts grey tin, the reference for Sn, about 0.1 eV per atom too far below white tin, the metal (against the real difference in Mehl et al., arXiv:2010.07168). So a metal's formation energy can be about 0.1 eV too high for each Sn atom, as our fit to measured intermetallics also finds, with a wide scatter. That changes its energy above the hull only where elemental Sn is a competing phase."], "structure": {"cell": {"a": 6.434, "c": 11.274}, "sites": [["Ni", "4c", 0, 0, 0], ["Ru", "4a", 0, 0, 0.25], ["Sn", "16l", 0.1621, 0.6621, 0.1304]], "relaxed_in": "r²SCAN", "starting_structure": "a calculated one from the Alexandria database"}, "values": {"sites": {"Ru": {"isomer_shift_mm_per_s": -0.6, "quadrupole_coupling_mm_per_s": 0.22, "Vzz_1e21_V_per_m2": 2.83, "asymmetry": 0, "Vzz_axis": "along c (towards a neighbouring Ni)"}}}, "ground_state": {"method": "r²SCAN", "program": "dft", "energy_above_hull_meV_per_atom": 91, "magnetic_order": "none"}, "notes_on_the_results": {"notes": ["By Löwdin's projections, Ru's d orbitals hold 7.64 electrons, and dxy + dx²−y² − (dxz + dyz)/2 − dz² is +0.10, with z along the axis of Vzz. These counts move charge from anions to cations, so they compare only between sites with like neighbours, and to about 0.03 electron. A positive imbalance makes Vzz more positive, but uneven p orbitals, which aren't counted, often outweigh it."]}, "run_times": {"this_property": ["r²SCAN single point with electric field gradients (12 atoms, 800 k-points): 17 s on 16 vCPUs (Intel Xeon).", "r²SCAN single point with electric field gradients (12 atoms, 432 k-points): 37 s on 4 vCPUs (Intel Xeon).", "r²SCAN single point (12 atoms, 432 k-points): 54 s on 4 vCPUs (Intel Xeon).", "Together these used 11 vCPU-minutes."]}}